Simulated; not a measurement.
{"subject": "A step of wet etching: the Si–O bond of Si(CH(CH₃)₂)(OH)₂–OSiH₃, attacked in water by H₃O⁺ (hydrolysis), with 3 further water molecules", "context": "The cluster is a free molecule that stands for one site of a low-k film or a silane's monolayer, with no lattice to hold it. The etchant is met in acid baths. Clusters and etchants are crossed systematically, so this needn't be a workable etch, and one step's rate isn't a film's etch rate.", "cluster_smiles": "CC(C)[Si:1](O)(O)[O:2][SiH3]", "etchant_smiles": "[OH3+:3]", "numbered_atoms": "1 is the centre, 2 leaves it, and 3 or an atom like it attacks. Protons on N, O, S and halogens are free to move, so the names are of the starting forms.", "total_charge": 1, "method": {"search": "A learned potential (OrbMol-v2), with a correction for the solvent that we fitted to DFT, searched at random for the complexes, intermediates and saddles, with protons passing directly or by way of the other molecules. It kept only paths on which the named etchant breaks the named bond, though a water may bind the centre too, and which leave the cluster's other bonds whole. So an attack by another of the molecules, on another bond or on a capping group may be faster. Most of that search ran on a quicker network that we taught to copy the potential, which then refined the lowest. All structures are closed shells, so no path by way of radicals, or of the solid's own electrons and holes, was searched.", "structures_and_vibrations": "B3LYP-D4 in PySCF, in a C-PCM continuum of water with SMD's radii (but at least 2 Å for metals), then converged the lowest candidates, followed each saddle downhill to both its ends by relaxations in short steps, and gave the vibrations, by differences of its forces. Its basis is def2-SVP on H to F, and def2-TZVP on heavier atoms without the main groups' f functions, with diffuse functions on N, chalcogens and halogens. Every structure, vibration and energy here is from DFT or beyond. ", "energies": "Final energies are single points by PySCF, in the def2-TZVPD basis with density fitting, in SMD's continuum of water at 25 °C, with SMD18's radii for Br and I and at least 2 Å for each metal. Elements past Kr have def2's scalar-relativistic core potentials, and there is no other relativity, no spin–orbit coupling and no counterpoise correction. The second continuum is C-PCM, with 1.2 times the van der Waals radii (1.32 Å for H, and at least 2.4 Å for metals) and no surface tensions. The values in a vacuum are on the same structures. There most ions with two or more negative charges don't bind their last electrons, which only the basis holds in. CCSD(T) is a composite estimate of its basis limit in a vacuum, with ωB97M-V's solvation energy added: Hartree–Fock in quadruple zeta, MP2's correlation extrapolated from triple and quadruple zeta (both by PySCF), and Psi4's DLPNO-CCSD(T) less its local MP2 in triple zeta, with its normal cut-offs, but for a tight one on pairs and looser ones on triples. The bases are jun-cc-pV(n+d)Z for H, B to F and Al to Cl, cc-pwCVnZ for the d block, and aug-cc-pwCVnZ less its highest diffuse shell for the heavier p block, with core potentials from Cu on. The d block's outer cores and the heavier p block's d shells are correlated, and other cores are frozen. On 14 small reactions of ours, the local approximation was 0.014 eV (0.6% of their mean size) from canonical CCSD(T) on average, and at most 0.04 eV (3%), and bound every complex a little too weakly.", "charges_and_bond_orders": "Charges, Wiberg's bond orders (both in intrinsic atomic orbitals) and frontier levels are ωB97M-V's in SMD. Atoms are numbered by their lines in that point's own structure, and angles are in degrees.", "free_energies": "A free energy adds to each method's energy the zero-point and thermal terms of a rigid rotor and harmonic oscillator, with Grimme's free-rotor entropy for soft modes, at 1 mol/L. Each state is the lowest arrangement that was found for it, with no symmetry number or entropy of conformers, so values are for one bond. Changes of conformer and of hydrogen bonds, the moves of protons away from an intermediate's centre or within the reactants' and products' complexes, and a metal's uptake of water are all taken to be fast.", "barriers_and_rates": "The barrier is the largest rise in free energy along the path, from the separate reactants, their complex, or any intermediate that is reached before that rise's top. B3LYP-D4, with estimated thermal terms, judges which minima off the path are so reached. But where such a minimum seemed deep enough to raise the barrier, and its way in lay within about 30 kJ/mol of that top, ωB97M-V at 25 °C settles it for all methods. Every method's barrier is along the path that is lowest by ωB97M-V, which needn't be its own lowest. Rates are Eyring's, with no tunnelling or recrossing. The continuum is that of pure water at 25 °C at every temperature, which is a rough stand-in for a hot or concentrated bath, and its own entropy is counted in the energy. Bringing molecules together costs a gas's entropy here, so a barrier from the separate reactants probably grows too fast with temperature, by roughly 15 kJ/mol in 100 K, and these rates give no reliable activation energy."}, "known_errors": "These calculations missed their check against measurements, in every method. On 31 measured rates of molecules in water, ωB97M-V's barriers are 13 kJ/mol (17%) off on average, which is over a hundredfold in rate. It orders 49 of 53 clearly different pairs of molecules' rates rightly, but its differences are about as far off as the measured ones are large. Against 19 etch rates of Si, Ge and their compounds, each taken as one site's barrier, it's 27 kJ/mol (30%) off, and orders only 16 of 21 clear pairs rightly, so it doesn't predict selectivities. Its 22 activation energies are 30 kJ/mol (51%) too low on average. No molecule tested an oxidation, fluoride's attack on Si, or any bond of Si or Ge but Si–O, and nothing tested HfO₂, ZrO₂, a low-k film or any III–V compound but AlN. For Si–O bonds, ωB97M-V's barriers are 13 kJ/mol (19%) too high on average for four methylsiloxanes with H₃O⁺ and OH⁻, but 30 (30%) too low against six etch rates of silica. H₃O⁺ has to stay beside the bond, and one of its own few waters attacks, so its barrier is probably higher than in a bath. Water's own path also runs in such a bath, so a barrier above water's doesn't mean that this etchant slows the step. In our own tests, three new searches in place of the one, with an earlier and less thorough way of following them up, moved 102 barriers by 4 kJ/mol (6%) on average, 13 of them by over 10, and by at most 26. Converging and vibrating the structures again in a triple-zeta basis on every atom moved 21 smaller cases' barriers by 1.2 kJ/mol (1.4%) on average, and by at most 4. The forces leave out the grid's response. Adding it, on a finer grid, moved 34 structures' free energies by 0.3 kJ/mol on average (0.4% of a typical barrier), and by at most 3.", "separate_reactants": {"about": "The zero of every level is the cluster alone at 1 mol/L, and the etchant together with its waters at 1 mol/L, each in the continuum.", "cluster": {"centre": "Si4", "centre's_charge": 1.84, "centre's_neighbours": [{"atoms": "Si4–O7", "group": "O(Si), which leaves", "length_ang": 1.638, "bond_order": 0.71, "charge": -1.02, "hydrogen_bonds_accepted": 0}, {"atoms": "Si4–C2", "group": "CH(C)(C)", "length_ang": 1.859, "bond_order": 0.76, "charge": -0.56, "angle_from_the_leaving_atom": 111}, {"atoms": "Si4–O5", "group": "OH", "length_ang": 1.645, "bond_order": 0.76, "charge": -0.91, "hydrogen_bonds_accepted": 0, "angle_from_the_leaving_atom": 111}, {"atoms": "Si4–O6", "group": "OH", "length_ang": 1.65, "bond_order": 0.75, "charge": -0.91, "hydrogen_bonds_accepted": 0, "angle_from_the_leaving_atom": 107}], "highest_filled_eV": -10.158, "lowest_empty_eV": 0.814}, "etchant_with_its_waters": {"molecules": "H₃O⁺ + 3 H₂O", "highest_filled_eV": -12.24, "imaginary_modes_counted_as_real_per_cm": ["30i"]}}, "mechanism": "associative: the centre takes a new group, and the bond breaks afterwards", "lowest_path_found": [{"point": "the reactants' complex", "molecules": "Si₂C₃H₁₂O₃ + H₃O⁺ + 3 H₂O", "centre": "Si4", "centre's_charge": 1.83, "centre's_neighbours": [{"atoms": "Si4–O7", "group": "O(Si), which leaves", "length_ang": 1.631, "bond_order": 0.75, "charge": -1.0, "hydrogen_bonds_accepted": 0}, {"atoms": "Si4–C2", "group": "CH(C)(C)", "length_ang": 1.854, "bond_order": 0.78, "charge": -0.55, "angle_from_the_leaving_atom": 111}, {"atoms": "Si4–O5", "group": "OH", "length_ang": 1.641, "bond_order": 0.76, "charge": -0.89, "hydrogen_bonds_accepted": 1, "angle_from_the_leaving_atom": 111}, {"atoms": "Si4–O6", "group": "OH", "length_ang": 1.671, "bond_order": 0.69, "charge": -0.86, "hydrogen_bonds_accepted": 1, "angle_from_the_leaving_atom": 108}]}, {"point": "saddle 1", "what": "Between the two ends of its descents, Si4–O10 forms, H25 moves from O11 to O7 and H30 moves from O12 to O11.", "unstable_mode_per_cm": "418i", "that_mode_mostly_changes": ["O11–H25", "O7–H25"], "free_energy_at_25_C_kJ_per_mol": {"ωB97M-V": 94.0, "PBE0-D3(BJ)": 94.4, "r²SCAN-D4": 90.3, "LC-ωPBE-D3(BJ)": 95.5, "ωB97M-V in C-PCM": 97.1}, "energy_without_thermal_terms_by_ωB97M-V_kJ_per_mol": 20.9, "note": "By ωB97M-V, with the thermal terms, it lies under a neighbouring minimum, and so is no barrier from that side.", "centre": "Si4", "centre's_charge": 1.77, "centre's_neighbours": [{"atoms": "Si4–O7", "group": "OH(Si), which leaves", "length_ang": 1.819, "bond_order": 0.47, "charge": -0.88, "hydrogen_bonds_accepted": 0}, {"atoms": "Si4–C2", "group": "CH(C)(C)", "length_ang": 1.878, "bond_order": 0.77, "charge": -0.53, "angle_from_the_leaving_atom": 95}, {"atoms": "Si4–O5", "group": "OH", "length_ang": 1.668, "bond_order": 0.72, "charge": -0.87, "hydrogen_bonds_accepted": 1, "angle_from_the_leaving_atom": 91}, {"atoms": "Si4–O6", "group": "OH", "length_ang": 1.657, "bond_order": 0.74, "charge": -0.88, "hydrogen_bonds_accepted": 0, "angle_from_the_leaving_atom": 88}, {"atoms": "Si4–O10", "group": "OH₂", "length_ang": 2.044, "bond_order": 0.33, "charge": -0.7, "hydrogen_bonds_accepted": 0, "angle_from_the_leaving_atom": 171}], "other_changing_bonds": [{"atoms": "O7–H25", "length_ang": 1.162, "bond_order": 0.46}, {"atoms": "O11–H25", "length_ang": 1.261, "bond_order": 0.37}]}, {"point": "intermediate 1", "what": "an adduct", "molecules": "Si₂C₃H₁₅O₄⁺ + 3 H₂O", "free_energy_at_25_C_kJ_per_mol": {"ωB97M-V": 94.7, "PBE0-D3(BJ)": 96.5, "r²SCAN-D4": 94.0, "LC-ωPBE-D3(BJ)": 97.0, "ωB97M-V in C-PCM": 95.4}, "energy_without_thermal_terms_by_ωB97M-V_kJ_per_mol": 18.8, "centre": "Si4", "centre's_charge": 1.77, "centre's_neighbours": [{"atoms": "Si4–O7", "group": "OH(Si), which leaves", "length_ang": 1.828, "bond_order": 0.45, "charge": -0.86, "hydrogen_bonds_accepted": 0}, {"atoms": "Si4–C2", "group": "CH(C)(C)", "length_ang": 1.876, "bond_order": 0.77, "charge": -0.54, "angle_from_the_leaving_atom": 98}, {"atoms": "Si4–O5", "group": "OH", "length_ang": 1.668, "bond_order": 0.72, "charge": -0.86, "hydrogen_bonds_accepted": 1, "angle_from_the_leaving_atom": 90}, {"atoms": "Si4–O6", "group": "OH", "length_ang": 1.654, "bond_order": 0.75, "charge": -0.88, "hydrogen_bonds_accepted": 0, "angle_from_the_leaving_atom": 88}, {"atoms": "Si4–O12", "group": "OH₂", "length_ang": 2.046, "bond_order": 0.34, "charge": -0.71, "hydrogen_bonds_accepted": 0, "angle_from_the_leaving_atom": 172}]}, {"point": "saddle 2", "what": "Between the two ends of its descents, Si4–O7 breaks and H31 moves from O11 to O9.", "unstable_mode_per_cm": "496i", "that_mode_mostly_changes": ["O11–H31", "O9–H31"], "free_energy_at_25_C_kJ_per_mol": {"ωB97M-V": 91.2, "PBE0-D3(BJ)": 91.6, "r²SCAN-D4": 87.0, "LC-ωPBE-D3(BJ)": 93.1, "ωB97M-V in C-PCM": 91.2}, "energy_without_thermal_terms_by_ωB97M-V_kJ_per_mol": 26.0, "note": "By ωB97M-V, with the thermal terms, it lies under a neighbouring minimum, and so is no barrier from that side.", "centre": "Si4", "centre's_charge": 1.78, "centre's_neighbours": [{"atoms": "Si4–O7", "group": "OH(Si), which leaves", "length_ang": 2.121, "bond_order": 0.27, "charge": -0.85, "hydrogen_bonds_accepted": 0}, {"atoms": "Si4–C2", "group": "CH(C)(C)", "length_ang": 1.877, "bond_order": 0.76, "charge": -0.53, "angle_from_the_leaving_atom": 88}, {"atoms": "Si4–O5", "group": "OH", "length_ang": 1.66, "bond_order": 0.74, "charge": -0.88, "hydrogen_bonds_accepted": 0, "angle_from_the_leaving_atom": 80}, {"atoms": "Si4–O6", "group": "OH", "length_ang": 1.665, "bond_order": 0.72, "charge": -0.87, "hydrogen_bonds_accepted": 1, "angle_from_the_leaving_atom": 86}, {"atoms": "Si4–O11", "group": "OH", "length_ang": 1.783, "bond_order": 0.52, "charge": -0.77, "hydrogen_bonds_accepted": 1, "angle_from_the_leaving_atom": 171}], "other_changing_bonds": [{"atoms": "O9–H31", "length_ang": 1.196, "bond_order": 0.43}, {"atoms": "O11–H31", "length_ang": 1.218, "bond_order": 0.4}]}, {"point": "the products' complex", "molecules": "SiC₃H₁₀O₃ + SiH₄O + H₃O⁺ + 2 H₂O", "energy_without_thermal_terms_by_ωB97M-V_kJ_per_mol": -21.4, "centre": "Si4", "centre's_charge": 1.85, "centre's_neighbours": [{"atoms": "Si4–O7", "group": "OH(Si), which leaves", "length_ang": 3.783, "bond_order": 0, "charge": -0.88, "hydrogen_bonds_accepted": 1}, {"atoms": "Si4–C2", "group": "CH(C)(C)", "length_ang": 1.857, "bond_order": 0.78, "charge": -0.55}, {"atoms": "Si4–O5", "group": "OH", "length_ang": 1.651, "bond_order": 0.73, "charge": -0.87, "hydrogen_bonds_accepted": 1}, {"atoms": "Si4–O6", "group": "OH", "length_ang": 1.654, "bond_order": 0.72, "charge": -0.86, "hydrogen_bonds_accepted": 1}, {"atoms": "Si4–O12", "group": "OH", "length_ang": 1.651, "bond_order": 0.73, "charge": -0.87, "hydrogen_bonds_accepted": 1}]}], "barrier": {"range_over_the_methods_kJ_per_mol": 3.1, "that_range_as_percent_of_ωB97M-V's_barrier": 3, "by_ωB97M-V_it_runs": "from the separate reactants to intermediate 1", "its_parts_by_ωB97M-V_kJ_per_mol": {"energy_in_a_vacuum": -7.7, "the_continuum": 26.4, "zero_point_energy": 15.0, "thermal_enthalpy": -4.7, "minus_T_times_entropy": 65.6}, "the_same_rise_by_the_structures'_B3LYP-D4_kJ_per_mol": 106.5}, "rates": [{"celsius": 25, "barrier_by_ωB97M-V_kJ_per_mol": 94.7, "log10_of_the_rate_per_second_with_1_mol_per_L_of_etchant": {"ωB97M-V": -3.8, "PBE0-D3(BJ)": -4.1, "r²SCAN-D4": -3.7, "LC-ωPBE-D3(BJ)": -4.2, "ωB97M-V in C-PCM": -4.2}, "log10_of_the_dilute_rate_constant_from_the_separate_reactants_by_ωB97M-V_L_per_mol_s": -3.8}, {"celsius": 80, "barrier_by_ωB97M-V_kJ_per_mol": 106.1, "log10_of_the_rate_per_second_with_1_mol_per_L_of_etchant": {"ωB97M-V": -2.8, "PBE0-D3(BJ)": -3.1, "r²SCAN-D4": -2.7, "LC-ωPBE-D3(BJ)": -3.2, "ωB97M-V in C-PCM": -3.3}}, {"celsius": 160, "barrier_by_ωB97M-V_kJ_per_mol": 123.2, "log10_of_the_rate_per_second_with_1_mol_per_L_of_etchant": {"ωB97M-V": -1.9, "PBE0-D3(BJ)": -2.0, "r²SCAN-D4": -1.7, "LC-ωPBE-D3(BJ)": -2.1, "ωB97M-V in C-PCM": -2.3}}], "net_reaction": {"about": "That bond's reaction with the neutral reagent, between separate molecules in the continuum with no explicit water, each at 1 mol/L but for water, which is pure. Against eight measured equilibria, ωB97M-V's net reactions are 28 kJ/mol (109%) too favourable for the four in which HF replaces a borate's OH, and 6 (47%) off on average for the rest.", "smiles": "CC(C)[Si](O)(O)O[SiH3] + O >> CC(C)[Si](O)(O)O + O[SiH3]", "free_energy_at_25_C_kJ_per_mol": {"ωB97M-V": 6.9, "PBE0-D3(BJ)": 7.6, "r²SCAN-D4": 5.8, "LC-ωPBE-D3(BJ)": 9.7, "CCSD(T)": 8.5, "ωB97M-V in C-PCM": 7.9}, "energy_without_thermal_terms_by_ωB97M-V_kJ_per_mol": 20.5}, "other_saddles_or_held_points": {"about": "These are the structures' own B3LYP-D4 energies, with no thermal terms, above the reactants' complex. None is on the paths above.", "list": [{"between": ["the reactants' complex", "an adduct"], "is_a_saddle": true, "energy_kJ_per_mol": 81.7, "changing_bonds_ang": ["Si–O 2.27"]}]}, "starts_in_the_search": 8959, "series": ["Si(OH)₂R–OSiH₃, in which what changes is the group R on the centre", "Si(CH(CH₃)₂)(OH)₂–OSiH₃ with each etchant"], "structures_ang": {"the separate cluster": ["C 0.489 1.244 1.410", "C -0.796 0.707 0.752", "C -1.245 1.603 -0.417", "Si -0.623 -1.065 0.216", "O -0.249 -1.964 1.542", "O -2.016 -1.709 -0.389", "O 0.529 -1.221 -0.938", "Si 2.057 -0.969 -1.486", "H 1.330 1.260 0.697", "H 0.796 0.638 2.276", "H 0.341 2.280 1.758", "H -1.598 0.706 1.514", "H -1.399 2.640 -0.074", "H -2.189 1.257 -0.868", "H -0.483 1.630 -1.214", "H -0.163 -2.925 1.452", "H -2.326 -1.414 -1.258", "H 3.034 -1.170 -0.388", "H 2.326 -1.938 -2.574", "H 2.184 0.412 -2.010"], "the reactants' complex": ["C -1.253 0.795 3.145", "C -1.403 -0.310 2.083", "C -2.766 -0.230 1.368", "Si 0.001 -0.320 0.872", "O -0.095 0.983 -0.121", "O -0.080 -1.638 -0.152", "O 1.442 -0.356 1.636", "Si 3.056 -0.682 1.608", "O 2.072 1.576 -1.641", "O -0.587 -1.264 -2.690", "O 1.650 -0.397 -3.514", "O -1.900 0.887 -2.216", "H -2.075 0.738 3.879", "H -1.288 1.797 2.687", "H -0.303 0.710 3.696", "H -1.342 -1.289 2.595", "H -2.893 -1.032 0.624", "H -3.589 -0.313 2.096", "H -2.884 0.734 0.845", "H 0.700 1.239 -0.657", "H -0.074 -2.534 0.217", "H 3.731 0.211 0.633", "H 3.595 -0.440 2.965", "H 3.280 -2.094 1.217", "H 1.625 -0.013 -4.404", "H 2.090 2.484 -1.986", "H 2.903 1.475 -1.148", "H -1.192 -0.437 -2.599", "H -0.389 -1.525 -1.734", "H 0.315 -0.923 -3.079", "H 1.864 0.352 -2.904", "H -2.818 0.752 -1.934", "H -1.392 1.064 -1.389"], "saddle 1": ["C 1.566 0.297 -1.578", "C 0.871 -0.587 -0.526", "C 0.731 -2.035 -1.015", "Si -0.682 0.259 0.107", "O -1.469 -0.431 1.407", "O -1.325 1.577 -0.662", "O 0.210 1.409 1.197", "Si 0.010 3.084 1.277", "O -1.748 -0.281 -3.627", "O -1.943 -0.835 -1.073", "O 1.686 0.464 2.868", "O -0.021 -1.394 3.567", "H 2.539 -0.136 -1.865", "H 1.750 1.317 -1.207", "H 0.958 0.380 -2.494", "H 1.523 -0.611 0.365", "H 1.728 -2.480 -1.171", "H 0.196 -2.670 -0.290", "H 0.195 -2.091 -1.975", "H -2.210 -1.024 1.219", "H -2.059 1.472 -1.283", "H -1.393 3.429 1.585", "H 0.465 3.725 0.028", "H 0.886 3.496 2.398", "H 0.944 0.954 1.974", "H -2.068 -0.979 -4.222", "H -0.821 -0.143 -3.881", "H -1.859 -0.679 -2.067", "H -1.941 -1.798 -0.952", "H 1.156 -0.320 3.218", "H 2.488 0.099 2.459", "H -0.610 -1.154 2.813", "H 0.245 -2.312 3.404"], "intermediate 1": ["C 0.935 0.864 1.459", "C -0.522 0.481 1.142", "C -1.386 1.729 0.894", "Si -0.615 -0.772 -0.251", "O 0.794 -1.460 -0.822", "O -2.068 -1.334 -0.806", "O -0.621 0.402 -1.653", "Si -1.867 0.620 -2.787", "O 0.750 -2.279 3.316", "O 1.316 1.853 -2.061", "O 3.065 -0.085 -1.628", "O -0.711 -2.272 1.137", "H 1.557 -0.014 1.692", "H 0.973 1.543 2.328", "H 1.405 1.386 0.611", "H -0.935 -0.027 2.029", "H -1.411 2.358 1.799", "H -2.426 1.471 0.639", "H -0.983 2.345 0.075", "H 1.146 -2.198 -0.303", "H -2.556 -1.973 -0.269", "H -1.375 1.730 -3.631", "H -3.115 1.013 -2.106", "H -2.039 -0.599 -3.599", "H -0.135 -2.245 1.965", "H 0.275 -1.877 4.061", "H 1.552 -1.740 3.216", "H 1.377 2.566 -1.405", "H 2.099 1.252 -1.896", "H 2.317 -0.639 -1.305", "H 3.648 0.028 -0.861", "H 0.243 1.061 -1.792", "H -0.687 -3.188 0.812"], "saddle 2": ["C 1.169 -1.753 -1.490", "C 0.792 -1.037 -0.180", "C 1.987 -0.969 0.784", "Si 0.009 0.633 -0.525", "O -0.261 1.089 -2.098", "O -0.825 1.375 0.710", "O -1.806 -0.392 -0.918", "Si -2.728 -0.237 -2.314", "O 2.208 2.523 1.846", "O -2.601 -2.025 0.961", "O 1.395 1.729 -0.284", "O 0.210 1.656 3.254", "H 1.587 -2.751 -1.279", "H 0.301 -1.884 -2.153", "H 1.933 -1.187 -2.049", "H 0.009 -1.635 0.315", "H 1.734 -0.450 1.722", "H 2.322 -1.987 1.046", "H 2.845 -0.446 0.333", "H 0.234 1.856 -2.420", "H -1.759 1.130 0.782", "H -3.137 1.169 -2.506", "H -3.931 -1.074 -2.083", "H -1.997 -0.747 -3.491", "H 0.375 0.797 3.673", "H 1.505 2.228 2.516", "H 2.221 3.495 1.856", "H -3.429 -2.486 0.752", "H -2.120 -1.045 -0.215", "H 2.170 1.560 -0.845", "H 1.805 2.142 0.786", "H -0.268 1.453 2.416", "H -1.949 -2.732 1.099"], "the products' complex": ["C 2.989 -1.947 0.753", "C 1.467 -2.175 0.816", "C 1.064 -3.513 0.167", "Si 0.522 -0.753 0.087", "O -1.108 -0.852 0.334", "O 0.964 0.712 0.714", "O -0.820 2.696 0.874", "Si -1.808 2.682 2.217", "O -1.662 2.506 -1.584", "O 0.401 1.761 -2.886", "O -2.917 0.298 -1.389", "O 0.714 -0.613 -1.546", "H 3.343 -1.894 -0.290", "H 3.523 -2.779 1.241", "H 3.291 -1.015 1.259", "H 1.166 -2.204 1.881", "H 1.597 -4.349 0.649", "H 1.324 -3.531 -0.905", "H -0.016 -3.708 0.254", "H -1.451 -0.938 1.237", "H 1.901 0.948 0.795", "H -2.907 3.627 1.923", "H -1.055 3.122 3.416", "H -2.345 1.318 2.450", "H -1.353 2.667 -0.633", "H -2.229 1.641 -1.536", "H -0.817 2.264 -2.128", "H 1.179 2.324 -2.745", "H 0.610 0.902 -2.444", "H -2.342 -0.180 -0.744", "H -3.786 0.373 -0.963", "H -0.097 2.013 0.837", "H 0.657 -1.401 -2.109"]}, "run_times": ["search by a learned potential (OrbMol-v2) plus a model of solvation (33 atoms): 1,051 s on 32 vCPUs (Intel Xeon).", "convergence of saddles, with the descents to their ends, by B3LYP-D4 in C-PCM water, in PySCF, 5 runs (33 atoms): 727 to 2,495 s each on 8 vCPUs (AMD EPYC, Intel Xeon).", "relaxation of the lowest candidates by B3LYP-D4 in C-PCM water, in PySCF, 4 runs (20 to 33 atoms): 203 to 704 s each on 8 vCPUs (AMD EPYC, Intel Xeon).", "vibrations by B3LYP-D4 in C-PCM water, in PySCF, 5 runs (33 atoms): 601 to 877 s each on 32 vCPUs (AMD EPYC, Intel Xeon).", "def2-TZVPD single points in PySCF, in four functionals in SMD water, and in ωB97M-V also in C-PCM and a vacuum, 7 runs (33 atoms): 619 to 1,117 s each on 8 vCPUs (AMD EPYC).", "search by a learned potential (OrbMol-v2) plus a model of solvation, 3 runs (13 to 20 atoms): 78 to 364 s each on 16 vCPUs (AMD EPYC).", "vibrations by B3LYP-D4 in C-PCM water, in PySCF, 2 runs (17 to 20 atoms): 165 to 254 s each on 16 vCPUs (AMD EPYC, Intel Xeon).", "relaxation of the lowest candidates by B3LYP-D4 in C-PCM water, in PySCF, 4 runs (3 to 17 atoms): 17 to 207 s each on 4 vCPUs (AMD EPYC).", "vibrations by B3LYP-D4 in C-PCM water, in PySCF, 3 runs (3 to 13 atoms): 7 to 149 s each on 4 vCPUs (AMD EPYC, Intel Xeon).", "search by a learned potential (OrbMol-v2) plus a model of solvation, 2 runs (3 to 6 atoms): 10 to 18 s each on 4 vCPUs (AMD EPYC).", "def2-TZVPD single points in PySCF, in four functionals in SMD water, and in ωB97M-V also in C-PCM and a vacuum, 5 runs (3 to 20 atoms): 18 to 380 s each on 4 vCPUs (AMD EPYC)."]}